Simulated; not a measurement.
{"material": "amorphous SiO₂/largely crystalline HfO₂ with an oxide layer of Gd, at 3.6×10¹⁴ cations/cm²", "family": "thinner and thicker dipole layers between amorphous silica and largely crystalline hafnia", "design": {"dopant": "Gd", "codopant": null, "share": 50, "cations": 4}, "added_cations_1e14_per_cm2": {"Gd": 3.63}, "method": "Learned potentials made this structure. NEP89 quenched the two films, and PET-MAD relaxed them, and then, with every mass set to 25 u, melted the middle of the stack at 5000 K, held it at 3200 K for 4.5 ps, cooled it to 1400 K in 9 ps and then to 100 K, and relaxed it. r²SCAN in VASP at 420 eV (PAW, Γ point, dipole correction) then relaxed it for up to 12 steps, towards 0.12 eV/Å. Atoms tagged 0 stayed where the potentials put them, and those tagged 2 moved as one body. A threshold shift is the vacuum step of a blank, which is the same stack with a layer of HfO₂, less this stack's. The learned potential is poor for open 4f shells, so it melted Y in place of Gd, and only the DFT relaxation tells the two apart. There Gd is trivalent, with its 4f electrons held in the core, so their levels are left out of the gap. Our DFT code has no PAW file of Eu, Gd or Yb with 4f in the core, so VASP calculated these cells. The undoped ones are our DFT code's. The blank's layer has as many cations as this one. What HSE06 adds to the blank is taken from a blank with eight. No cell was tested for whether bonds still join the silica to the hafnia.", "check_against_measurements": "At this dose the method failed its check. With La, Al and Y, mean shifts from the blank were 0.165 V off, where predicting no shift gives 0.166, though the three came out in the measured order. From the stack with no layer, which wasn't the check's zero, they were 0.05 V off. The measured values were interpolated or scaled from other doses, and the other elements and quantities are unchecked at this one. Measured with Gd alone, in other stacks: about −0.35 V from a cap of unknown dose, though +0.11 V without the gate's silicon overlayer (Caraveo-Frescas et al., Applied Physics Letters, 2012).", "limits": "There is no silicon channel, gate metal or fixed charge, and the layer was put at the interface by hand. The potentials have no explicit long-range electrostatics. PET-MAD's energies favour large dipoles more than r²SCAN's do, so it probably exaggerates differences between layers. The slab's free faces can set its gap. The melt's height is fixed by an assumed volume for each oxide, which the added thickness mostly repeats.", "note": "This is one small glass. Its step scatters from glass to glass by 0.6 to 1.2 V, depending on the layer, so only the mean of many is a prediction. A state's shares are of its weight inside VASP's PAW spheres, and another division would give other shares.", "zero_of_the_shifts": "The blank only adds HfO₂ to HfO₂, which should shift nothing, yet its vacuum step lies 0.21 ± 0.05 V from that of the stack with no layer, for an unknown cause. So the zero of these shifts is unsure by about that much, and those from the blank were mostly more negative than the measured ones.", "threshold_shift_of_all_cells_V": {"mean": -0.266, "standard_error": 0.08, "cells": 127, "mean_from_the_stack_with_no_layer": -0.051}, "r2SCAN": {"vacuum_step_hafnia_less_silica_eV": -2.508, "slab_gap_eV": 3.575, "highest_filled_state_shares": {"Si": 0.01, "O": 0.94, "Hf": 0.0, "Gd": 0.05}, "lowest_empty_state_shares": {"Si": 0.0, "O": 0.14, "Hf": 0.86, "Gd": 0.0}, "threshold_shift_V": 0.765, "largest_force_left_eV_per_angstrom": 0.083, "dopants": {"Gd": {"effective_coordination_number": 4.57, "oxygen_bond_angstrom": 2.215, "share_of_its_oxygens_on_Si": 0.56, "share_of_its_oxygens_on_Hf": 0.56}}, "Si_O_Si_bridges": 41, "oxygens_on_one_Si": 15, "O_O_bonds": 0}, "structure_from_the_learned_potentials": {"cell_angstrom": [10.5, 10.5, 28.0], "elements": "Si O O O O O O Si O Si O O Si O Si Si O O O O O O O Si O Si Si Si O Si O O Si O Si O O O Si Si O O O O O O Si Si O O O O O O Si Si O O O O O Si Si O O O O Si O Si O Si O Hf Hf O Hf Hf Hf O O Hf Hf O O Hf Hf O Hf O O O O O O O Hf O Hf Hf O O O Hf O O O O O O Hf O O Hf O O O Hf O O O Hf O O O Hf O Hf O O O O O O O Hf Hf O Hf Hf O O O O Gd O O O O Gd O Gd Gd O", "tags": "0001010101010001011001101010100111000001011010011110001100101100101111101222212122212212112121222111122122112211111112222221122111212121122121111111111111", "positions_angstrom": [[4.192, 7.309, 6.298], [10.113, 2.678, 6.974], [5.676, 0.878, 5.176], [4.19, 4.657, 12.239], [7.445, 2.252, 6.681], [3.621, 7.216, 12.052], [2.158, 2.069, 6.452], [2.558, 7.924, 13.032], [2.629, 6.923, 6.07], [4.722, 0.689, 13.486], [1.363, 6.406, 8.398], [2.277, 5.446, 10.64], [7.486, 5.762, 8.632], [6.693, 7.176, 8.519], [5.198, 10.013, 5.995], [8.209, 0.335, 9.786], [8.448, 8.192, 6.431], [7.735, 5.257, 10.144], [9.296, 5.973, 12.264], [10.499, 6.681, 6.031], [5.989, 3.708, 5.308], [3.501, 2.85, 10.528], [0.468, 7.326, 10.749], [3.377, 1.341, 7.248], [9.658, 8.539, 12.728], [1.363, 6.176, 6.771], [8.248, 9.125, 13.408], [5.959, 2.256, 6.058], [4.733, 10.255, 12.136], [1.162, 3.162, 7.134], [6.44, 9.789, 7.016], [8.811, 3.448, 11.856], [0.959, 5.991, 9.902], [9.047, 0.395, 11.132], [8.837, 1.728, 7.278], [5.156, 6.067, 5.938], [8.263, 9.516, 8.834], [6.666, 4.734, 7.678], [5.213, 7.354, 9.136], [0.04, 3.033, 17.945], [4.788, 8.552, 5.392], [5.905, 2.762, 11.658], [4.737, 6.067, 9.987], [4.737, 2.256, 7.158], [6.674, 0.373, 10.421], [1.644, 3.34, 8.69], [6.424, 5.077, 6.084], [5.932, 9.643, 11.239], [7.081, 9.066, 12.261], [3.818, 2.088, 13.123], [3.136, 1.839, 16.906], [8.926, 6.031, 7.949], [8.643, 1.626, 8.886], [3.774, 10.405, 6.664], [4.387, 3.081, 11.848], [9.009, 4.813, 11.106], [4.245, 7.67, 7.895], [7.83, 5.786, 5.583], [5.334, 8.605, 10.173], [1.404, 4.589, 6.447], [2.036, 4.406, 14.448], [10.382, 7.155, 12.27], [8.938, 6.659, 6.438], [8.978, 0.225, 6.666], [8.237, 2.567, 15.406], [2.813, 1.052, 8.745], [10.301, 4.887, 10.102], [2.232, 2.208, 9.755], [1.221, 1.582, 10.789], [3.717, 5.823, 11.233], [2.044, 9.346, 12.644], [8.029, 9.513, 7.224], [9.642, 10.19, 16.745], [9.539, 1.516, 22.398], [4.291, 9.349, 21.297], [0.792, 7.91, 22.821], [6.04, 1.514, 22.398], [2.907, 5.944, 18.66], [9.539, 6.765, 22.396], [4.265, 1.681, 19.127], [2.541, 8.232, 21.004], [7.789, 9.352, 21.3], [2.54, 6.762, 22.394], [9.531, 7.899, 18.067], [0.787, 5.469, 22.763], [0.79, 4.098, 21.295], [9.513, 5.88, 18.664], [7.785, 5.472, 22.77], [2.569, 0.588, 18.649], [7.726, 9.951, 18.963], [7.791, 2.664, 22.824], [5.955, 4.446, 17.067], [6.04, 2.984, 21.008], [0.845, 9.633, 19.142], [7.791, 7.913, 22.824], [4.289, 7.91, 22.822], [7.789, 4.102, 21.298], [8.798, 0.15, 13.781], [0.905, 8.221, 17.436], [6.081, 5.679, 18.74], [9.052, 2.138, 18.163], [2.54, 2.982, 21.003], [4.288, 2.661, 22.822], [3.844, 9.09, 16.089], [7.785, 0.222, 22.772], [9.528, 0.263, 20.813], [0.644, 1.305, 14.064], [4.589, 6.924, 18.872], [0.792, 2.66, 22.822], [2.536, 0.258, 20.812], [5.781, 0.24, 18.681], [0.475, 2.512, 16.419], [4.126, 9.682, 19.145], [4.446, 3.088, 17.663], [0.807, 1.654, 18.743], [3.228, 7.72, 14.562], [2.241, 9.865, 16.97], [0.791, 9.348, 21.296], [9.539, 8.236, 21.009], [6.035, 0.261, 20.812], [0.787, 0.219, 22.765], [4.29, 4.099, 21.295], [2.537, 5.508, 20.811], [9.518, 4.418, 17.252], [0.51, 6.939, 15.952], [6.04, 6.762, 22.397], [6.034, 5.511, 20.81], [7.695, 3.355, 17.13], [0.575, 4.149, 19.072], [2.851, 7.398, 17.054], [4.29, 0.219, 22.768], [6.184, 1.035, 13.942], [6.041, 8.235, 21.009], [3.005, 4.777, 16.993], [9.528, 5.512, 20.811], [9.668, 1.22, 15.364], [9.66, 0.256, 18.726], [9.54, 2.986, 21.009], [2.54, 1.513, 22.395], [2.156, 6.04, 15.417], [4.29, 5.468, 22.767], [5.641, 9.477, 16.967], [1.012, 6.697, 18.791], [7.549, 6.634, 17.896], [0.464, 0.211, 12.165], [1.224, 6.917, 13.225], [4.293, 4.361, 19.211], [7.842, 8.377, 14.75], [6.248, 1.924, 17.584], [7.799, 8.557, 16.853], [7.772, 4.407, 19.185], [2.268, 2.404, 14.926], [7.593, 1.825, 12.443], [3.838, 0.014, 14.694]]}, "structure_after_r2SCAN": {"cell_angstrom": [10.5, 10.5, 28.0], "elements": "Si O O O O O O Si O Si O O Si O Si Si O O O O O O O Si O Si Si Si O Si O O Si O Si O O O Si Si O O O O O O Si Si O O O O O O Si Si O O O O O Si Si O O O O Si O Si O Si O Hf Hf O Hf Hf Hf O O Hf Hf O O Hf Hf O Hf O O O O O O O Hf O Hf Hf O O O Hf O O O O O O Hf O O Hf O O O Hf O O O Hf O O O Hf O Hf O O O O O O O Hf Hf O Hf Hf O O O O Gd O O O O Gd O Gd Gd O", "tags": "0001010101010001011001101010100111000001011010011110001100101100101111101222212122212212112121222111122122112211111112222221122111212121122121111111111111", "positions_angstrom": [[4.192, 7.309, 6.298], [10.113, 2.678, 6.974], [5.676, 0.878, 5.176], [4.143, 4.701, 12.25], [7.445, 2.252, 6.681], [3.601, 7.262, 12.02], [2.158, 2.069, 6.452], [2.53, 7.992, 12.96], [2.629, 6.923, 6.07], [4.6, 0.739, 13.459], [1.363, 6.406, 8.398], [2.246, 5.485, 10.657], [7.486, 5.762, 8.632], [6.693, 7.176, 8.519], [5.198, 10.013, 5.995], [8.152, 0.348, 9.766], [8.448, 8.192, 6.431], [7.725, 5.252, 10.144], [9.264, 5.996, 12.243], [10.499, 6.681, 6.031], [5.989, 3.708, 5.308], [3.51, 2.902, 10.487], [0.42, 7.356, 10.705], [3.377, 1.341, 7.248], [9.577, 8.571, 12.662], [1.363, 6.176, 6.771], [8.152, 9.107, 13.345], [5.959, 2.256, 6.058], [4.674, 10.347, 12.082], [1.162, 3.162, 7.134], [6.44, 9.789, 7.016], [8.825, 3.455, 11.872], [0.935, 6.003, 9.889], [8.947, 0.411, 11.14], [8.837, 1.728, 7.278], [5.156, 6.067, 5.938], [8.263, 9.516, 8.834], [6.666, 4.734, 7.678], [5.213, 7.354, 9.136], [-0.22, 3.155, 17.784], [4.788, 8.552, 5.392], [5.872, 2.826, 11.67], [4.736, 6.069, 9.99], [4.737, 2.256, 7.158], [6.598, 0.414, 10.342], [1.644, 3.34, 8.69], [6.424, 5.077, 6.084], [5.855, 9.703, 11.179], [6.993, 9.118, 12.202], [3.73, 2.155, 13.079], [2.886, 1.957, 16.782], [8.926, 6.031, 7.949], [8.643, 1.626, 8.886], [3.774, 10.405, 6.664], [4.35, 3.136, 11.828], [8.997, 4.816, 11.101], [4.245, 7.67, 7.895], [7.83, 5.786, 5.583], [5.278, 8.622, 10.154], [1.404, 4.589, 6.447], [1.766, 4.578, 14.271], [10.319, 7.195, 12.215], [8.938, 6.659, 6.438], [8.978, 0.225, 6.666], [8.057, 2.634, 15.234], [2.813, 1.052, 8.745], [10.291, 4.892, 10.104], [2.249, 2.228, 9.736], [1.232, 1.642, 10.79], [3.694, 5.856, 11.218], [2.042, 9.415, 12.562], [8.029, 9.513, 7.224], [9.478, 10.255, 16.644], [9.261, 1.664, 22.224], [4.013, 9.498, 21.123], [0.515, 8.059, 22.648], [5.762, 1.663, 22.225], [2.653, 6.063, 18.48], [9.261, 6.914, 22.223], [4.014, 1.803, 18.977], [2.263, 8.381, 20.831], [7.511, 9.501, 21.126], [2.263, 6.91, 22.22], [9.278, 8.002, 17.986], [0.509, 5.618, 22.59], [0.512, 4.247, 21.122], [9.27, 5.988, 18.507], [7.507, 5.62, 22.596], [2.306, 0.721, 18.489], [7.47, 10.1, 18.825], [7.513, 2.813, 22.65], [5.711, 4.535, 16.89], [5.763, 3.133, 20.835], [0.585, 9.772, 19.001], [7.514, 8.062, 22.651], [4.012, 8.059, 22.649], [7.511, 4.25, 21.124], [8.642, 0.112, 13.828], [0.624, 8.353, 17.303], [5.835, 5.757, 18.56], [8.799, 2.233, 17.955], [2.262, 3.131, 20.829], [4.01, 2.81, 22.649], [3.607, 9.164, 16.032], [7.508, 0.371, 22.599], [9.25, 0.411, 20.639], [0.46, 1.378, 13.981], [4.363, 7.019, 18.63], [0.515, 2.809, 22.648], [2.258, 0.406, 20.638], [5.534, 0.363, 18.52], [0.26, 2.646, 16.278], [3.857, 9.82, 18.983], [4.213, 3.184, 17.524], [0.542, 1.779, 18.595], [3.132, 7.782, 14.511], [1.99, 9.984, 16.84], [0.513, 9.497, 21.122], [9.261, 8.385, 20.835], [5.758, 0.41, 20.639], [0.509, 0.368, 22.592], [4.012, 4.248, 21.122], [2.259, 5.656, 20.637], [9.248, 4.521, 17.093], [0.242, 7.104, 15.804], [5.763, 6.911, 22.224], [5.756, 5.66, 20.637], [7.449, 3.449, 16.916], [0.287, 4.272, 18.922], [2.551, 7.518, 16.938], [4.013, 0.368, 22.594], [6.036, 1.093, 13.988], [5.763, 8.384, 20.835], [2.726, 4.887, 16.839], [9.25, 5.66, 20.638], [9.504, 1.297, 15.279], [9.404, 0.392, 18.585], [9.262, 3.135, 20.835], [2.262, 1.661, 22.222], [1.88, 6.183, 15.265], [4.012, 5.617, 22.593], [5.408, 9.59, 16.856], [0.748, 6.79, 18.626], [7.323, 6.706, 17.758], [0.408, 0.239, 12.091], [1.17, 7.017, 13.178], [4.037, 4.482, 19.046], [7.704, 8.27, 14.621], [6.016, 2.04, 17.451], [7.561, 8.637, 16.703], [7.492, 4.482, 19.028], [2.069, 2.578, 14.769], [7.537, 1.867, 12.479], [3.676, 0.037, 14.616]]}, "run_times": ["melt and quench of 2 cells with the learned potential PET-MAD, 64 runs (154 atoms): 1,945 to 4,539 s each on 4 vCPUs (AMD EPYC, Intel Xeon).", "r²SCAN relaxation in VASP, 128 runs (154 atoms): 628 to 22,147 s each on 16 vCPUs (AMD EPYC, Intel Xeon).", "HSE06 single point in VASP, 4 runs (154 atoms): 990 to 1,889 s each on 16 vCPUs (AMD EPYC)."]}